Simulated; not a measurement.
{"material": "amorphous SiO₂/largely crystalline HfO₂ with an oxide layer of 75% Ra and 25% Y", "family": "dipole layers between amorphous silica and largely crystalline hafnia", "design": {"dopant": "Ra", "codopant": "Y", "share": 25}, "added_cations_1e14_per_cm2": {"Ra": 5.44, "Y": 1.81}, "method": "Learned potentials made this structure. NEP89 quenched the two films, and PET-MAD relaxed them, and then, with every mass set to 25 u, melted the middle of the stack at 5000 K, held it at 3200 K for 4.5 ps, cooled it to 1400 K in 9 ps and then to 100 K, and relaxed it. r²SCAN at 500 eV (PAW, Γ point, dipole correction) then relaxed it for up to 12 steps, towards 0.12 eV/Å. Atoms tagged 0 stayed where the potentials put them, and those tagged 2 moved as one body. The undoped stacks' and crystalline oxides' values were calculated beforehand in the DFT code, with the same PAW files. A threshold shift is the vacuum step of a blank, which is the same stack with a layer of HfO₂, less this stack's.", "check_against_measurements": "This method missed its check: for six elements, differences between mean shifts were 0.32 V off, where 0.25 was allowed and predicting no change gives 0.44. That supports a large change's direction, and not its size. The other quantities are unchecked. No measured shift was compared for Ra. Measured with Y alone, in other stacks: −0.14 V for 0.1 nm of its oxide, and −0.22 V for 0.7 nm (Zheng et al., IEEE Transactions on Electron Devices, 2022).", "limits": "There is no silicon channel, gate metal or fixed charge, and the layer was put at the interface by hand. The potentials have no explicit long-range electrostatics. PET-MAD's energies favour large dipoles more than r²SCAN's do, so it probably exaggerates differences between layers. The slab's free faces can set its gap. The melt's height is fixed by an assumed volume for each oxide, which the added thickness mostly repeats.", "note": "This is one small glass. Its step scatters from glass to glass by 0.6 to 1.2 V, depending on the layer, so only the mean of many is a prediction. A state's shares are as the DFT code divides it among the atoms, and another division would give other shares.", "zero_of_the_shifts": "The blank only adds HfO₂ to HfO₂, which should shift nothing, yet its vacuum step lies 0.26 ± 0.05 V from that of the stack with no layer, for an unknown cause. So the zero of these shifts is unsure by about that much, and those from the blank were mostly more negative than the measured ones.", "threshold_shift_of_all_cells_V": {"mean": -0.952, "standard_error": 0.089, "cells": 128, "mean_from_the_stack_with_no_layer": -0.687}, "r2SCAN": {"vacuum_step_hafnia_less_silica_eV": 0.492, "slab_gap_eV": 3.47, "highest_filled_state_shares": {"O": 0.94, "Si": 0.0, "Hf": 0.05, "Ra": 0.0, "Y": 0.0}, "lowest_empty_state_shares": {"O": 0.66, "Si": 0.17, "Hf": 0.01, "Ra": 0.04, "Y": 0.12}, "threshold_shift_V": -1.039, "largest_force_left_eV_per_angstrom": 0.085, "dopants": {"Ra": {"effective_coordination_number": 5.79, "oxygen_bond_angstrom": 2.807, "share_of_its_oxygens_on_Si": 0.35, "share_of_its_oxygens_on_Hf": 0.74}, "Y": {"effective_coordination_number": 3.6, "oxygen_bond_angstrom": 2.161, "share_of_its_oxygens_on_Si": 0.75, "share_of_its_oxygens_on_Hf": 0.25}}, "Si_O_Si_bridges": 42, "oxygens_on_one_Si": 12, "O_O_bonds": 0}, "structure_from_the_learned_potentials": {"cell_angstrom": [10.5, 10.5, 30.0], "elements": "O O Si Si O O O O O Si O O O Si Si Si O O Si O Si O O Si O Si O Si O O O O O O O Si Si O Si O Si Si Si O O O Si Si O Si O O O O Si O O Si O O O O O O Si O O O O O Si O Hf O O O O Hf Hf Hf O O O O O Hf O Hf O Hf O O O O Hf Hf O O Hf O O O Hf Hf Hf O O O O Hf O O Hf O O Hf Hf O O O O O O O O Hf O Hf O O O O Hf O O O Hf Hf O Hf O O Hf O O O Ra Ra O O O Ra Y O O Y O Ra Ra Ra O", "tags": "01011100010100111110101100111011011000000010000101000001101110110101001122121222111121212111222212121112122211222112112212211112111212212221121211111111111111111", "positions_angstrom": [[4.548, 9.423, 6.338], [9.833, 3.49, 9.411], [1.286, 8.733, 8.947], [0.687, 2.625, 9.807], [5.632, 4.216, 13.051], [3.548, 1.122, 10.8], [8.358, 1.677, 8.508], [8.595, 7.397, 7.801], [8.01, 4.345, 7.613], [4.421, 6.998, 10.197], [7.079, 8.586, 5.848], [0.459, 1.564, 11.046], [4.397, 6.359, 8.725], [4.321, 5.8, 7.228], [1.795, 5.295, 14.483], [3.354, 0.58, 12.324], [8.437, 8.544, 10.052], [6.035, 1.293, 13.681], [8.275, 5.688, 11.442], [0.946, 1.65, 8.49], [9.3, 7.414, 9.225], [2.76, 8.645, 8.259], [5.933, 1.27, 9.741], [5.625, 4.461, 11.463], [8.089, 6.135, 5.622], [7.242, 4.876, 6.268], [1.788, 6.062, 13.05], [4.475, 2.007, 9.815], [4.486, 9.956, 12.683], [6.336, 0.711, 5.366], [5.663, 8.101, 10.302], [2.909, 7.292, 10.635], [6.229, 2.314, 7.405], [4.899, 5.895, 11.31], [9.406, 5.218, 12.509], [0.662, 1.818, 6.879], [0.393, 9.435, 6.272], [3.767, 2.085, 8.34], [6.037, 2.273, 5.808], [2.039, 2.406, 6.303], [8.977, 3.139, 8.077], [6.831, 1.205, 8.406], [0.62, 0.008, 11.55], [0.237, 0.528, 5.973], [6.647, 10.227, 7.785], [4.456, 2.57, 5.667], [3.451, 2.866, 6.922], [7.1, 8.415, 11.014], [1.895, 8.942, 5.83], [9.366, 4.646, 14.109], [9.952, 2.892, 6.794], [6.951, 3.549, 5.296], [3.434, 4.455, 7.205], [9.718, 8.455, 5.679], [8.378, 7.651, 6.214], [4.814, 3.426, 10.537], [1.685, 3.802, 10.277], [3.227, 8.516, 6.685], [6.988, 9.713, 11.966], [0.446, 4.324, 14.485], [7.515, 7.071, 11.933], [3.613, 6.975, 6.358], [6.322, 9.199, 14.424], [7.19, 4.594, 11.002], [6.135, 9.835, 6.287], [9.221, 6.08, 10.17], [0.512, 7.299, 9.123], [3.124, 4.341, 14.627], [0.296, 9.447, 7.885], [5.799, 5.492, 6.662], [6.027, 10.241, 13.234], [0.947, 9.502, 10.319], [1.564, 0.106, 23.174], [5.399, 8.86, 22.695], [1.355, 3.672, 20.908], [0.196, 0.11, 24.647], [0.246, 5.864, 18.511], [9.401, 1.856, 24.274], [1.563, 7.106, 23.173], [9.401, 8.854, 24.277], [5.834, 5.544, 18.763], [6.899, 3.426, 21.05], [4.095, 10.258, 20.482], [8.457, 5.629, 20.111], [5.444, 7.109, 24.653], [10.063, 0.274, 17.094], [8.256, 0.106, 24.703], [6.536, 5.368, 20.55], [2.676, 1.856, 22.891], [10.343, 5.079, 20.298], [4.297, 7.175, 20.403], [8.682, 5.768, 15.005], [0.196, 7.109, 24.648], [8.256, 3.606, 24.701], [4.148, 8.855, 24.278], [6.812, 7.106, 23.179], [5.366, 6.64, 16.292], [0.149, 5.362, 22.69], [0.422, 1.769, 20.531], [7.924, 1.856, 22.891], [0.602, 1.498, 15.936], [5.094, 2.79, 16.071], [4.701, 2.88, 14.187], [1.564, 3.606, 23.174], [5.54, 8.908, 20.6], [8.255, 7.105, 24.704], [5.444, 0.108, 24.652], [7.925, 5.357, 22.89], [6.068, 1.977, 19.019], [4.696, 1.932, 20.399], [7.926, 8.855, 22.891], [5.444, 3.608, 24.653], [4.148, 5.356, 24.279], [1.75, 6.363, 15.727], [9.504, 3.132, 19.807], [4.149, 1.855, 24.28], [7.881, 1.773, 20.005], [6.82, 7.31, 21.133], [0.149, 8.86, 22.691], [5.398, 5.361, 22.696], [1.364, 6.503, 20.961], [0.196, 3.607, 24.646], [3.003, 3.607, 24.701], [5.937, 8.624, 18.654], [3.334, 1.54, 18.965], [4.676, 7.134, 18.036], [4.17, 3.894, 20.51], [6.813, 0.105, 23.18], [6.694, 0.146, 20.971], [0.037, 8.796, 16.826], [8.804, 0.222, 15.461], [3.004, 0.106, 24.702], [3.091, 5.615, 20.477], [0.149, 1.861, 22.689], [2.677, 8.856, 22.887], [1.58, 0.187, 21.066], [9.4, 5.356, 24.276], [6.812, 3.606, 23.179], [5.397, 1.861, 22.695], [1.352, 7.361, 17.648], [8.445, 0.916, 18.183], [3.003, 7.106, 24.701], [2.436, 10.117, 19.3], [2.676, 5.356, 22.889], [1.953, 10.315, 12.47], [3.284, 1.769, 13.393], [2.511, 3.254, 17.226], [9.073, 8.314, 14.405], [1.168, 8.567, 19.242], [3.185, 8.591, 17.711], [8.645, 3.222, 14.171], [6.17, 0.244, 16.839], [9.916, 1.493, 14.15], [2.947, 5.927, 18.466], [9.94, 10.275, 12.61], [1.327, 5.798, 10.964], [9.323, 0.635, 20.76], [7.132, 4.516, 16.786], [9.337, 8.563, 20.373], [4.386, 7.262, 14.061], [0.826, 0.865, 18.672]]}, "structure_after_r2SCAN": {"cell_angstrom": [10.5, 10.5, 30.0], "elements": "O O Si Si O O O O O Si O O O Si Si Si O O Si O Si O O Si O Si O Si O O O O O O O Si Si O Si O Si Si Si O O O Si Si O Si O O O O Si O O Si O O O O O O Si O O O O O Si O Hf O O O O Hf Hf Hf O O O O O Hf O Hf O Hf O O O O Hf Hf O O Hf O O O Hf Hf Hf O O O O Hf O O Hf O O Hf Hf O O O O O O O O Hf O Hf O O O O Hf O O O Hf Hf O Hf O O Hf O O O Ra Ra O O O Ra Y O O Y O Ra Ra Ra O", "tags": "01011100010100111110101100111011011000000010000101000001101110110101001122121222111121212111222212121112122211222112112212211112111212212221121211111111111111111", "positions_angstrom": [[4.548, 9.423, 6.338], [9.842, 3.475, 9.403], [1.286, 8.733, 8.947], [0.682, 2.59, 9.822], [5.685, 4.139, 13.027], [3.533, 1.023, 10.75], [8.358, 1.677, 8.508], [8.595, 7.397, 7.801], [8.01, 4.345, 7.613], [4.449, 6.977, 10.212], [7.079, 8.586, 5.848], [0.434, 1.53, 11.041], [4.397, 6.359, 8.725], [4.321, 5.8, 7.228], [1.862, 5.043, 14.38], [3.366, 0.442, 12.278], [8.474, 8.5, 10.052], [6.049, 1.148, 13.56], [8.285, 5.588, 11.386], [0.946, 1.65, 8.49], [9.315, 7.375, 9.225], [2.76, 8.645, 8.259], [5.929, 1.268, 9.728], [5.624, 4.407, 11.458], [8.089, 6.135, 5.622], [7.242, 4.876, 6.268], [1.878, 5.853, 12.961], [4.453, 1.967, 9.827], [4.48, 9.794, 12.58], [6.336, 0.711, 5.366], [5.727, 8.024, 10.256], [2.939, 7.314, 10.615], [6.229, 2.314, 7.405], [4.887, 5.843, 11.303], [9.398, 5.068, 12.433], [0.662, 1.818, 6.879], [0.393, 9.435, 6.272], [3.767, 2.085, 8.34], [6.037, 2.273, 5.808], [2.039, 2.406, 6.303], [8.977, 3.139, 8.077], [6.831, 1.205, 8.406], [0.595, -0.032, 11.542], [0.237, 0.528, 5.973], [6.647, 10.227, 7.785], [4.456, 2.57, 5.667], [3.451, 2.866, 6.922], [7.144, 8.331, 11.012], [1.895, 8.942, 5.83], [9.427, 4.459, 14.028], [9.952, 2.892, 6.794], [6.951, 3.549, 5.296], [3.434, 4.455, 7.205], [9.718, 8.455, 5.679], [8.378, 7.651, 6.214], [4.766, 3.388, 10.541], [1.723, 3.735, 10.242], [3.227, 8.516, 6.685], [7.015, 9.629, 11.928], [0.512, 4.09, 14.316], [7.56, 6.979, 11.907], [3.613, 6.975, 6.358], [6.278, 9.042, 14.351], [7.163, 4.542, 10.902], [6.135, 9.835, 6.287], [9.213, 6.016, 10.108], [0.512, 7.299, 9.123], [3.179, 4.108, 14.524], [0.296, 9.447, 7.885], [5.799, 5.492, 6.662], [6.01, 10.093, 13.176], [0.94, 9.508, 10.286], [1.901, -0.291, 23.033], [5.736, 8.463, 22.554], [1.689, 3.289, 20.776], [0.533, -0.288, 24.506], [0.601, 5.471, 18.412], [9.738, 1.458, 24.133], [1.9, 6.709, 23.032], [9.738, 8.457, 24.136], [6.166, 5.258, 18.644], [7.235, 3.055, 20.929], [4.432, 9.907, 20.29], [8.796, 5.26, 20.008], [5.781, 6.712, 24.512], [10.28, -0.057, 17.014], [8.593, -0.292, 24.562], [6.869, 4.998, 20.414], [3.013, 1.459, 22.75], [10.66, 4.69, 20.186], [4.576, 6.844, 20.274], [8.837, 5.571, 14.98], [0.534, 6.711, 24.507], [8.593, 3.209, 24.56], [4.485, 8.457, 24.137], [7.15, 6.709, 23.038], [5.543, 6.268, 16.144], [0.486, 4.964, 22.549], [0.744, 1.388, 20.394], [8.261, 1.459, 22.75], [0.718, 1.261, 15.851], [5.123, 2.518, 15.978], [4.753, 2.726, 14.128], [1.901, 3.209, 23.032], [5.857, 8.541, 20.445], [8.592, 6.708, 24.563], [5.781, -0.29, 24.511], [8.262, 4.96, 22.749], [6.375, 1.61, 18.939], [4.948, 1.604, 20.241], [8.264, 8.458, 22.75], [5.782, 3.21, 24.512], [4.485, 4.958, 24.138], [1.858, 6.112, 15.604], [9.819, 2.749, 19.697], [4.486, 1.457, 24.139], [8.194, 1.367, 19.938], [7.125, 6.928, 20.992], [0.486, 8.463, 22.55], [5.735, 4.963, 22.555], [1.677, 6.149, 20.84], [0.533, 3.21, 24.505], [3.34, 3.21, 24.56], [6.222, 8.294, 18.489], [3.597, 1.238, 18.836], [4.964, 6.797, 17.898], [4.502, 3.573, 20.36], [7.15, -0.292, 23.039], [7.076, -0.304, 20.854], [0.228, 8.48, 16.724], [8.921, -0.01, 15.447], [3.341, -0.292, 24.561], [3.394, 5.277, 20.311], [0.486, 1.464, 22.548], [3.014, 8.459, 22.746], [1.934, -0.171, 20.921], [9.737, 4.958, 24.134], [7.149, 3.209, 23.038], [5.734, 1.464, 22.554], [1.605, 7.052, 17.548], [8.711, 0.476, 18.157], [3.34, 6.708, 24.56], [2.74, 9.779, 19.145], [3.013, 4.959, 22.748], [1.93, 10.247, 12.433], [3.334, 1.621, 13.341], [2.525, 2.979, 17.167], [9.018, 8.107, 14.394], [1.44, 8.249, 19.114], [3.444, 8.251, 17.531], [8.667, 3.057, 14.122], [6.339, 0.035, 16.771], [9.942, 1.314, 14.154], [3.244, 5.599, 18.316], [9.91, 10.162, 12.552], [1.422, 5.734, 10.932], [9.668, 0.266, 20.676], [7.258, 4.143, 16.628], [9.578, 8.208, 20.226], [4.367, 7.074, 14.063], [1.128, 0.522, 18.518]]}, "run_times": ["melt and quench of 2 cells with the learned potential PET-MAD, 64 runs (161 atoms): 4,298 to 8,013 s each on 4 vCPUs (AMD EPYC).", "r²SCAN relaxation, 128 runs (161 atoms): 317 to 2,439 s each on 16 vCPUs (AMD EPYC, Intel Xeon).", "HSE06 single point, 4 runs (161 atoms): 705 to 939 s each on 16 vCPUs (AMD EPYC, Intel Xeon)."]}